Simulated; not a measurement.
{"formula": "Ti3In", "space_group": "P6_3/mmc", "property": "lattice thermal conductivity", "of": {"temperature_K": 300}, "method": {"name": "the phonons' Boltzmann equation with three-phonon, four-phonon and isotope scattering but none by electrons, and wave-like tunnelling between branches, on forces from r²SCAN", "program": "The DFT code, phono3py 4.13 and FourPhonon 1.3, with our own scripts for the force constants", "known_error": "In our test on six metals, against the lattice's part in published calculations that have the electrons' scattering, three came within 15% and three were about 2 to 4 times too high, and four carbides and nitrides that we checked for their high values were 4 to 9 times too high."}, "notes": ["The conductivity is a mean over directions, for the perfect lattice as it is at 0 K, whether or not that survives to this temperature.", "The force constants were fitted to the forces in 78 randomly displaced supercells, without the long-range forces of Born charges, which need a gap.", "In r²SCAN the crystal has no gap, or one of under 0.1 eV. Heat that electrons carry, which is most of a good metal's, is left out, and so is their scattering of phonons. In our test, InAs, InSb and black phosphorus, whose calculated gaps are under 0.1 eV, came within 13% of their measured conductivities. Cu, TiC and θ-TaN came within 15% of the lattice's part in published calculations that have that scattering, but W was 4 times as high. Al was about 2 to 3.5 times as high as published even without it.", "The strongest bonds set the cubic forces' share, which says little of a loosely held atom.", "The carriers' medians are weighted by the heat that each mode carries, and that of the free path needn't be the product of the other two. These medians follow whichever modes still carry the heat, so more scattering can raise them.", "Branches are counted from the lowest at each wavevector.", "The phonons' mesh has 1,573 wavevectors, and a listed mode's share of the heat is that of all its equivalent wavevectors together. The modes nearest Γ also stand for the longer waves that the mesh misses, so their shares, and those of the lowest frequencies, depend on the mesh.", "Tunnelling between branches is in the conductivity, and is left out of the shares of the heat and of the medians. Tunnelling isn't calculated again for any figure in grains, with one isotope or without four-phonon scattering.", "The grains' walls are taken to scatter every phonon.", "The heat capacity and the diffusivity too are the vibrations' alone.", "The supercells' electrons are smeared by 0.2 eV, which weakens any anomaly that comes from the Fermi surface.", "Wavevectors q are in the reciprocal axes of the conventional cell.", "The remaining notes are on the crystal's structure and ground state.", "A real form can lie above another if it is made at high pressure or temperature. DFT can also misrank two forms, as r²SCAN puts rutile above anatase, and hcp Co above bcc."], "caution": "The crystal's structure or ground state is in some doubt; see the notes after the results.", "values": {"conductivity_W_per_m_K": 9.1, "conductivity_by_axis_W_per_m_K": {"a": 7.6, "b": 7.6, "c": 12}, "isotopically_pure_conductivity_W_per_m_K": 9.4, "conductivity_in_100_nm_grains_W_per_m_K": 6.5, "lattice_thermal_diffusivity_mm2_per_s": 4.2, "isochoric_heat_capacity_MJ_per_m3_K": 2.16, "heat_carriers": {"median_free_path_nm": 24, "median_speed_km_per_s": 2.7, "median_lifetime_ps": 8.9, "percent_of_heat_capacity_that_carries_half_the_heat": 2.9}, "frequency_below_which_heat_is_carried_cm-1": {"50%": 85, "90%": 189}, "percent_of_heat_by_frequency_cm-1": {"0 to 25": 4, "25 to 50": 20, "50 to 75": 17, "75 to 100": 20, "100 to 125": 12, "125 to 150": 5, "150 to 175": 7, "175 to 200": 8, "200 to 225": 4, "over 225": 3}, "percent_of_heat_by_branch": {"1": 19, "2": 21, "3": 23, "4": 5, "5": 6, "6": 2, "7 to 24": 24}, "modes_that_carry_the_most_heat": [{"branch": 3, "at": "q = (1/11, 0, 1/13)", "equivalent_wavevectors": 12, "frequency_cm-1": 43, "speed_km_per_s": 5.3, "lifetime_ps": 38, "percent_of_heat": 4.0}, {"branch": 3, "at": "q = (1/11, 0, 0)", "equivalent_wavevectors": 6, "frequency_cm-1": 32, "speed_km_per_s": 5.4, "lifetime_ps": 41, "percent_of_heat": 2.7}, {"branch": 3, "at": "q = (0, 0, 1/13)", "equivalent_wavevectors": 2, "frequency_cm-1": 33, "speed_km_per_s": 6.0, "lifetime_ps": 85, "percent_of_heat": 2.2}, {"branch": 3, "at": "q = (1/11, 0, 2/13)", "equivalent_wavevectors": 12, "frequency_cm-1": 68, "speed_km_per_s": 5.3, "lifetime_ps": 24, "percent_of_heat": 2.1}, {"branch": 2, "at": "q = (1/11, 0, 1/13)", "equivalent_wavevectors": 12, "frequency_cm-1": 27, "speed_km_per_s": 3.3, "lifetime_ps": 41, "percent_of_heat": 1.7}, {"branch": 3, "at": "q = (2/11, 1/11, 1/13)", "equivalent_wavevectors": 24, "frequency_cm-1": 85, "speed_km_per_s": 4.6, "lifetime_ps": 12, "percent_of_heat": 1.4}, {"branch": 1, "at": "q = (1/11, 0, 0)", "equivalent_wavevectors": 6, "frequency_cm-1": 15, "speed_km_per_s": 2.5, "lifetime_ps": 89, "percent_of_heat": 1.3}, {"branch": 3, "at": "q = (1/11, 1/11, 1/13)", "equivalent_wavevectors": 12, "frequency_cm-1": 60, "speed_km_per_s": 4.9, "lifetime_ps": 17, "percent_of_heat": 1.3}], "heat_capacity_weighted_anharmonic_linewidth_percent_of_frequency": 0.67, "cubic_forces_at_classical_thermal_displacements_percent_of_harmonic": 13, "four_phonon_percent_of_heat_carrying_phonons_scattering": 4, "tunnelling_percent_of_conductivity": 2}, "structure": {"cell": {"a": 5.9, "c": 4.771}, "sites": [["Ti", "6h", 0.8345, 0.669, 0.25], ["In", "2c", "1/3", "2/3", 0.25]], "relaxed_in": "r²SCAN", "starting_structure": "a calculated one from the Materials Project"}, "ground_state": {"method": "r²SCAN", "program": "dft", "energy_above_hull_meV_per_atom": 20, "magnetic_order": "none"}, "notes_on_the_results": {"notes": ["The conductivity would be 5% higher without four-phonon scattering, and 1% higher in the relaxation-time approximation.", "Our own correction for the longest sound waves, which phono3py's mesh samples poorly, gives 7% of the conductivity.", "A separate calculation of its harmonic spectrum, by frozen waves, found no imaginary mode at its own wavevectors.", "The remaining notes are on the crystal's structure and ground state.", "The crystal lies 20 meV per atom above another structure of this formula, one from the Materials Project in space group I4/mmm."]}, "run_times": {"this_property": ["Drawing of randomly displaced supercells: 1 s on 4 vCPUs (Intel Xeon).", "r²SCAN single point, 82 runs: from 18 s (24 atoms, 60 k-points) to 2.7 min (40 atoms, 72 k-points) on 16 vCPUs, summing to 92 min.", "phono3py and FourPhonon, phonon Boltzmann transport with three-phonon scattering and randomly sampled four-phonon processes, after a fit of force constants to given forces (8 atoms, 1,573 three-phonon q-points): 3.0 min on 16 vCPUs (Intel Xeon).", "Together these used 25 vCPU-hours."]}}